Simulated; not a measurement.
{"formula": "Y2RuZn2", "space_group": "Immm", "property": "optical response and colour of a metal", "method": {"name": "r²SCAN", "program": "our DFT code", "known_error": "In our tests on 21 metals, its reflectance near 633 nm missed the measured one by 4 percentage points in the median, but by 19 to 28 in copper, TiN and AuAl₂, and in an earlier test by 38 in VN."}, "notes": ["The spectrum is that of independent particles, without local fields or spin–orbit coupling. The free electrons' damping isn't calculated, but taken as 0.1 eV. The transitions between bands are smeared by 0.1 eV, and their lifetimes, which would smooth peaks and dips, are left out.", "A reflectance is a flat surface's at normal incidence, and the colour is that of its mirror reflection in daylight. They and ε are means over polarisations. The film is free-standing and has that mean ε, and the sunlight is AM1.5G. The sphere is far smaller than the wavelength, and a value for a range is a mean over photon energy. The dip is the lowest clear local minimum from 390 to 750 nm, and its place is only rough.", "The lowest plasmon is taken as the first energy at which ε₁ rises through zero with an ε₂ under 2, or under 5 if that zero is sharp. The strongest peak of energy loss can lie far higher. Over 8 eV ε₁ often grazes zero, so the plasmon can be many eV wide, and another zero could have counted. Its energy hasn't been tested against measurement."], "values": {"unscreened_plasma_energy_of_free_electrons_eV": 3.18, "least_unscreened_plasma_energy_over_polarisations_eV": 3.12, "polarisation_of_plasmon_and_onset": "none, as they are those of the mean ε", "lowest_plasmon_eV": 13.67, "interband_onset_eV": null, "reflectance_percent": {"450 nm": 48, "550 nm": 48, "633 nm": 50, "650 nm": 50}, "permittivity_at_633_nm": {"ε1": 0.49, "ε2": 16}, "dip_in_reflectance": {"wavelength_nm": 500, "reflectance_percent": 46}, "interband_ε2": {"0.5 eV": 63, "0.75 eV": 48, "1 eV": 31, "1.25 eV": 22, "1.5 eV": 21, "2 eV": 16, "3 eV": 16, "5 eV": 6.3}, "colour_CIELAB": {"L*": 75, "a*": 2, "b*": 0, "C*": 2}, "sunlight_absorbed_by_an_opaque_piece_percent": 45, "daylight_through_a_10_nm_film_percent": 29, "width_of_hyperbolic_range_eV": 0.0, "absorption_of_a_small_sphere_in_water_um2_per_um3": {"400 to 700 nm": 16, "700 to 1350 nm": 6.6}, "mean_interband_ε2_from_800_to_2500_nm": 35}, "structure": {"cell": {"a": 4.711, "b": 4.778, "c": 8.956}, "sites": [["Y", "4i", 0, 0, 0.3148], ["Ru", "2b", 0, 0.5, 0.5], ["Zn", "4g", 0, 0.2494, 0]], "relaxed_in": "r²SCAN", "starting_structure": "a calculated one from the Alexandria database"}, "ground_state": {"method": "r²SCAN", "program": "our DFT code", "energy_above_hull_meV_per_atom": 41, "magnetic_order": "none"}, "repeats": [{"of": "a metal's optical spectrum", "report": ["Where the record gives no value, any figure that this repeat has for it isn't a value either.", "Optical spectrum by independent particles, in VASP with r²SCAN, on the structure that r²SCAN relaxed in our DFT code, without local fields or spin–orbit coupling. It takes from our DFT code what the highest bands add to ε₁. The free electrons' damping isn't calculated, but taken as 0.1 eV. VASP smears the transitions by 0.25 eV, against 0.1 in our DFT code, so more of the lowest ones' absorption can show at 0.5 eV.", "The free electrons' plasma energy is 3.30 eV (3.5 along a, 3.1 along b and 3.3 along c). The plasmon is given for light polarised along a, where the crystal conducts best. That polarisation's ε₁ first rises through zero at 3.01 eV, but with an ε₂ of 10 that is too damped to count as a plasmon. The lowest zero that is sharp, or has little loss, is the plasmon at 13.61 eV.", "The transitions between bands give a mean ε₂ of 63 at 0.5 eV, 31 at 1 eV, 16 at 2 eV, 15 at 3 eV and 5.9 at 5 eV. For light polarised along a, their ε₂ is already over 1 at 0.3 eV, the lowest energy that is looked at, so no onset is given. A clear window, in which it stays under 1 just above the plasmon, is looked for only where the plasmon lies under 5 eV.", "At 633 nm (1.96 eV) the mean ε is 0.47 + 17i, which carries no surface plasmon at this wavelength, so that the quality −ε₁/ε₂ counts as 0, and a flat surface reflects 50%, as a mean over polarisations. By axis, ε is −1.5 + 17i along a, 0.84 + 20i along b and 2.1 + 13i along c. By axis it reflects 53% along a, 53% along b and 44% along c, a contrast of 9 points.", "It reflects 47% at 450 nm, 47% at 550 nm and 51% at 650 nm, with a dip to 47% at 504 nm. In daylight that is a lightness L* of 75, with a* = 2 (red is positive and green negative) and b* = 1 (yellow is positive and blue negative), for a chroma of 2.", "An opaque piece absorbs 45% of sunlight (AM1.5G), and a free film 10 nm thick, with its ε averaged over directions, would pass 28% of daylight.", "A sphere of it in water, far smaller than the wavelength, has a cross-section for absorption, in μm² for each μm³, of 16 from 400 to 700 nm and 6.5 from 700 to 1350 nm, as means over photon energy. It has no strong, clear peak between 0.5 and 5 eV, but rises to 83 by 5 eV. The sphere's plasmon needs ε₁ near −3.5 and a small ε₂.", "From 800 to 2500 nm the transitions between bands give a mean ε₂ of 35. Within that range their ε₂ is 63 at 0.5 eV, 45 at 0.75 eV, 31 at 1 eV, 24 at 1.25 eV and 21 at 1.5 eV.", "From 1.40 eV to 3.71 eV, ε₁ is negative for one polarisation and positive for another, and that is the widest of several such stretches. But to count as hyperbolic it has to be larger in size than ε₂ in both, and no such range is 0.05 eV wide. Within that stretch it comes nearest at 3.11 eV, where ε is 0.20 + 10i along a, −3.2 + 22i along b and 1.8 + 13i along c.", "These values are from the mean of the spectra on several k-meshes, whose plasma energies are 3.3, 3.3 and 3.3 eV."]}], "notes_on_the_results": {"notes": ["The free electrons' plasma energy is 3.18 eV (3.2 along a, 3.1 along b and 3.2 along c). The mean ε₁ first rises through zero at 1.89 eV, but with an ε₂ of 17 that is too damped to count as a plasmon. The lowest zero that is sharp, or has little loss, is the plasmon at 13.67 eV. By axis, the lowest plasmons are: 6.85 eV (a zero at 2.83 eV is too damped) along a, none under 8 eV (a zero at 0.94 eV is too damped) along b and none under 8 eV (a zero at 1.39 eV is too damped) along c.", "The mean ε₂ of the transitions between bands is already over 1 at 0.3 eV, the lowest energy that is looked at, so no onset is given. A clear window, in which it stays under 1 just above the plasmon, is looked for only where the plasmon lies under 5 eV.", "At 633 nm, by axis, ε is −1.7 + 17i along a, 1.2 + 18i along b and 1.9 + 13i along c. Depending on the polarisation, it reflects 53% along a, 51% along b and 45% along c, a contrast of 9 points by the unrounded values.", "The absorption of a small sphere of it in water has no strong, clear peak between 0.5 and 5 eV, but rises to 78 μm² per μm³ by 5 eV. The sphere's plasmon needs ε₁ near −3.5 and a small ε₂.", "From 1.40 eV to 2.82 eV, ε₁ is negative for one polarisation and positive for another, and that is the widest of several such stretches. But to count as hyperbolic it has to be larger in size than ε₂ in both, and no such range is 0.05 eV wide. Within that stretch it comes nearest at 1.72 eV, where ε is −0.37 + 19i along a, −3.5 + 24i along b and 2.6 + 15i along c."]}, "run_times": {"this_property": ["Our DFT code, r²SCAN single point with independent-particle optics (5 atoms, 600 k-points, 78 bands, k·p interpolation between the k-points): 82 s on 4 vCPUs (Intel Xeon)."]}}